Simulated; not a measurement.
{"formula": "Ni3Te2", "space_group": "P2_1/m", "property": "plasma frequency and Fermi velocity", "method": {"name": "r²SCAN", "program": "The DFT code and BoltzTraP2 26.3.1", "known_error": "In our tests on 28 metals, its plasma frequencies missed the measured ones by 13% in the median and were mostly too high, most of all in the magnets Fe and FeSn, at 1.7 and 2.6 times the measured."}, "notes": ["BoltzTraP2 interpolated the bands from 2394 irreducible k-points. The sums over the Fermi surface are at 300 K, without spin–orbit coupling. The plasma frequency is Drude's, unscreened. All electrons are taken to have one mean free path λ, which isn't calculated. Correlations that make electrons heavier are left out.", "The remaining notes are on the crystal's structure and ground state.", "A real form can lie above another if it is made at high pressure or temperature. DFT can also misrank two forms, as r²SCAN puts rutile above anatase, and hcp Co above bcc."], "structure": {"cell": {"a": 6.075, "b": 3.787, "c": 7.534, "beta": 91.09}, "sites": [["Ni", "2e", 0.0096, 0.25, 0.3723], ["Ni", "2e", 0.2891, 0.25, 0.6338], ["Ni", "2e", 0.9915, 0.25, 0.8743], ["Te", "2e", 0.714, 0.25, 0.6169], ["Te", "2e", 0.7265, 0.25, 0.1221]], "relaxed_in": "r²SCAN", "starting_structure": "a measured one from the Crystallography Open Database"}, "values": {"plasma_frequency_eV": 3.13, "rms_fermi_velocity_1e5_m_per_s": 3.03, "resistivity_times_mean_free_path_1e-16_ohm_m2": 16.2, "lowest_plasma_frequency_eV": 2.44, "highest_plasma_frequency_eV": 3.59, "resistivity_times_mean_free_path_along_best_axis_1e-16_ohm_m2": 12.2, "resistivity_times_mean_free_path_along_worst_axis_1e-16_ohm_m2": 24.0}, "ground_state": {"method": "r²SCAN", "program": "dft", "energy_above_hull_meV_per_atom": 13, "magnetic_order": "none"}, "notes_on_the_results": {"notes": ["The plasma frequency is 3.59 eV along b, 3.26 at 5° from the normal to the bc plane and 2.44 at 5° from c, with a root mean square of 3.13.", "The resistivity times λ is 12.2 × 10⁻¹⁶ Ω m² along b, 16.2 at 8° from the normal to the bc plane and 24.0 at 8° from c, with a harmonic mean of 16.2.", "The remaining notes are on the crystal's structure and ground state.", "The crystal lies 13 meV per atom above another structure of this formula, one built by analogy with a form of Ni₃Se₂, in space group R32."]}, "run_times": {"this_property": ["r²SCAN single point with band energies, 9 runs (10 atoms, 256 k-points): from 9 s (bands at 124 k-points) to 37 s (bands at 798 k-points) on 16 vCPUs, summing to 3.2 min.", "BoltzTraP2, band interpolation and Boltzmann transport, 4 runs (10 atoms, 8 bands): from 3 s (124 irreducible k-points) to 23 s (2,394 irreducible k-points) on 4 vCPUs (Intel Xeon), summing to 34 s.", "Together these used 53 vCPU-minutes."]}}